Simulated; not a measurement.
{"formula": "Mg2SiO4", "space_group": "Cmc2_1", "property": "point defect", "of": {"defect": "P on Si's site"}, "method": {"name": "DD-RSH-CAM supercell at one k-point, with the atoms held where r²SCAN left them after a search in PBEsol, and corrected for its size", "program": "VASP 6.6.1, with our DFT code for the band gap and the permittivities, and pydefect 0.10.1 for the correction", "known_error": "Seventeen donors' levels were 0.19 eV from measured ones on average, but the six deeper than 0.1 eV were 0.4 off and the worst 1.7."}, "notes": ["Charges from +1 to −1 were calculated, in a supercell of 112 atoms whose images lie 10.9 Å apart. There, at one mean-value k-point, away from Γ, VASP relaxed eleven defect structures with PBEsol, and then, with r²SCAN, the best at each charge that the defect held. A relaxation stops, often at its first step in the second functional, once it is predicted to gain under 4 meV more in the first or 8 meV in the second, and that gain is counted. One that runs out of steps may have up to 50 meV left. The size correction (after Kumagai and Oba) uses a static permittivity of 10.6 to 18.4 by axis.", "Only the nearest neighbours are listed, so longer bonds may be left out.", "In our tests on nine oxides of Zn, Cd or main-group metals, DD-RSH-CAM's gap was always wider than the measured one, by 0.7 eV on average. So this gap may be too wide, and levels may lie nearer one edge or both than is given.", "The remaining notes are on the crystal's structure and ground state.", "The gap in r²SCAN is typically 20 to 30% too narrow, by our tests."], "caution": "Some of these results are doubtful; see the notes after them.", "values": {"host_band_gap_eV": 8.7, "stable_charges": [1, -1], "transition_levels": [{"charges": "+1/-1", "above_valence_band_eV": 5.94, "below_conduction_band_eV": 2.76}]}, "structure": {"cell": {"a": 2.765, "b": 9.376, "c": 9.366}, "sites": [["Mg", "4a", 0, 0.1091, 0], ["Mg", "4a", 0, 0.3613, 0.169], ["Si", "4a", 0, 0.373, 0.8143], ["O", "4a", 0, 0.0061, 0.253], ["O", "4a", 0, 0.2477, 0.361], ["O", "4a", 0, 0.2946, 0.642], ["O", "4a", 0, 0.4548, 0.9776]], "relaxed_in": "r²SCAN", "starting_structure": "a calculated one from the Materials Project"}, "ground_state": {"method": "r²SCAN", "program": "our DFT code", "energy_above_hull_meV_per_atom": 208, "magnetic_order": "none"}, "notes_on_the_results": {"notes": ["VASP then ran DD-RSH-CAM on three of the defect's structures and on the perfect cell, with the atoms held. Those are the states that were stable in r²SCAN or might become so, and the hybrid hasn't tested any other charge. The valence-band top is the perfect cell's highest level, moved by r²SCAN's step from its k-point to the true top, and the gap of 8.7 eV is DD-RSH-CAM's by our DFT code. DD-RSH-CAM's share of exact exchange falls from 100% at short range to 32% at long range, which is the inverse of the crystal's electronic permittivity, and is half way between at 0.3 Å.", "As the Fermi level rises through the gap, the defect's charge goes from +1 to −1. (+1/−1) lies 5.94 eV above the valence-band top and 2.76 eV below the conduction-band bottom. It takes more than one electron at once (negative U), and there the charge 0 lies 0.39 eV higher.", "Counting from the valence-band top, the study from r²SCAN's energies, in HSE06's gap of 6.7 eV, has (+1/−1) at 4.64 eV. That puts (+1/−1) 2.10 eV below HSE06's conduction-band bottom.", "At a charge of +1, it has 6 O at 1.66 to 1.80 Å, where Si had 6 O at 1.71 to 1.88 Å. At a charge of −1, it has 3 O at 1.65 to 1.72 Å, where Si had 6 O at 1.71 to 1.88 Å (of which 3 O are now 2.30 to 2.50 Å away), and lies 0.3 Å off the site.", "At a charge of −1, DD-RSH-CAM leaves a force of 1.5 eV/Å, net of any in the perfect cell, on an atom, so that state might gain up to some tenths of an eV by relaxing.", "The remaining notes are on the crystal's structure and ground state.", "The crystal lies 208 meV per atom above another structure of this formula, a measured one (COD 9014297) in space group Pnma."]}, "run_times": {"this_property": ["Our DFT code, r²SCAN DFPT permittivity and Born charges with their ground state (14 atoms, 80 k-points, further k-points of its own for the field's response): 10 s on 16 vCPUs (AMD EPYC).", "Our DFT code, RPA@r²SCAN dielectric matrix at one q-point with its ground state (14 atoms, 5 k-points, 1,089 empty bands, 150 eV screening cutoff): 13 s on 16 vCPUs (Intel Xeon).", "Our DFT code, DD-RSH-CAM single point (14 atoms, 40 k-points): 19 s on 16 vCPUs (AMD EPYC).", "Our DFT code, DD-RSH-CAM's screened stand-in single point with band energies (14 atoms, 40 k-points, bands at 1 k-point): 23 s on 16 vCPUs (AMD EPYC).", "Our DFT code, r²SCAN single point (14 atoms, 80 k-points): 11 s on 4 vCPUs (AMD EPYC).", "Our DFT code, HSE06 single point with band energies (14 atoms, 40 k-points, bands at 1 k-point): 22 s on 16 vCPUs (AMD EPYC).", "Our DFT code, r²SCAN single point with band energies (14 atoms, 225 k-points, bands at 4 k-points): 17 s on 4 vCPUs (AMD EPYC).", "Our DFT code, r²SCAN DFPT Γ-point phonons, permittivity and Born charges with their ground state (14 atoms, 80 k-points, further k-points of its own for the field's response): 29 s on 16 vCPUs (AMD EPYC).", "pydefect, finite-size charge corrections, 12 runs: 1 to 3 s each on 4 vCPUs (AMD EPYC), summing to 27 s.", "Its runs, timed or not, include those on the perfect crystal, and the semilocal search for the defect's structures."]}}